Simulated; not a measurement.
{"formula": "Hf3NbN", "space_group": "Pm-3m", "property": "electric field gradients and quadrupole couplings", "method": {"name": "r²SCAN", "program": "dft", "known_error": "In our tests on 74 crystals, 83 quadrupole couplings of various elements lay typically 10% from the measured ones, and within 25% four times in five, though small ones can be far off."}, "notes": ["The gradients are for atoms at rest. Vzz is the tensor's principal value of largest size. A coupling is the size of eQVzz/h, for the isotope's tabulated quadrupole moment Q (Stone, IAEA, INDC(NDS)-0833, 2021).", "Spin–orbit coupling is left out, which can move the gradients at and beside Hf. In our tests it moved some heavy elements' by next to nothing, and Bi's in Bi₂Se₃ by over half."], "values": {"sites": {"Hf": {"Vzz_1e21_V_per_m2": -25.0, "asymmetry": 0.0, "Vzz_axis": "along ⟨100⟩ (towards a neighbouring N)", "isotope": "177Hf", "quadrupole_coupling_size_MHz": 2037, "highest_NQR_line_MHz": 436}, "Nb": {"Vzz_1e21_V_per_m2": 0.0}, "N": {"Vzz_1e21_V_per_m2": 0.0}}}, "structure": {"cell": {"a": 4.446}, "sites": [["Hf", "3c", 0, 0.5, 0.5], ["Nb", "1a", 0, 0, 0], ["N", "1b", 0.5, 0.5, 0.5]], "relaxed_in": "r²SCAN", "starting_structure": "a calculated one from the Alexandria database"}, "ground_state": {"method": "r²SCAN", "program": "dft", "energy_above_hull_meV_per_atom": 67, "magnetic_order": "none"}, "notes_on_the_results": {"notes": ["Among the atoms of Hf, Vzz lies along 3 different directions."]}, "run_times": {"this_property": ["r²SCAN single point with electric field gradients, 2 runs (5 atoms): 12 s (2,000 k-points) and 20 s (4,394 k-points) on 4 vCPUs (Intel Xeon)."]}}